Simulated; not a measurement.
{"formula": "TlUCl5", "space_group": "C2/c", "property": "magnetic ground state among collinear orders", "method": {"name": "r²SCAN+U (U = 1 eV on uranium)", "program": "dft", "known_error": "On oxides and halides of Ce and uranium we have tested it on only two measured magnets, which are too few to give its error."}, "notes": ["The moments are spins alone, and a site's is that within a sphere whose radius is about 0.4 of its atom's shortest bond.", "A label such as Cl3 counts that element's sites, in the structure's order.", "The values with spin–orbit coupling rest on a further run, with no atom moved and the spins started along c. All the others leave it out. A small change in an actinide's spin doesn't show that the coupling matters little.", "The moments on uranium are the spins alone, without the orbital moment, which opposes the spin and is usually as large or larger. The real moments on uranium, and their order, may be quite different, or they may vanish.", "In our tests on UO₂, CeO₂ and CeF₃, the gap in r²SCAN+U was about 1 to 3 eV too narrow (against the measured gaps in Chen and Kaltsoyannis, J. Phys. Chem. C 126, 11426, 2022; Lukens et al., Chemical Science, 2023; and Itoh et al., Journal of Luminescence, 2009).", "With spin–orbit coupling a gap in r²SCAN+U is usually too narrow, so it needn't be nearer the real one than the gap without."], "caution": "Some of these results are doubtful; see the notes after them.", "structure": {"cell": {"a": 11.925, "b": 8.185, "c": 10.807, "beta": 113.46}, "sites": [["Tl", "4e", 0, 0.4752, 0.25], ["U", "4a", 0, 0, 0], ["Cl", "4e", 0, 0.0681, 0.25], ["Cl", "8f", 0.0897, 0.2927, 1.0117], ["Cl", "8f", 0.2147, 0.1222, 0.6213]], "relaxed_in": "r²SCAN+U (U = 1 eV on uranium)", "starting_structure": "a calculated one from the Alexandria database"}, "values": {"magnetic_order": "antiferromagnetic", "kind_of_order_is_decided_in_this_method": true, "net_moment_μB_per_formula_unit": 0.0, "site_moments_μB": {"U": [1.87, -1.87], "Cl3": [0.03, -0.03]}, "with_spin_orbit": {"sizes_of_spin_moments_μB": {"U": 1.73}}, "without_it_on_the_same_k_points": {"sizes_of_spin_moments_μB": {"U": 1.87}}, "list_of_orders": [{"order": "the ground state's order (spins opposed in all of the U–U pairs at 5.40 Å and none at 7.23 Å)", "energy_meV_per_magnetic_atom": -0.8}, {"order": "spins opposed in all of the U–U pairs at 5.40 Å and all at 7.23 Å", "energy_meV_per_magnetic_atom": -0.7}, {"order": "spins opposed in half of the U–U pairs at 5.40 Å and all at 7.23 Å", "energy_meV_per_magnetic_atom": -0.4}, {"order": "spins opposed in half of the U–U pairs at 5.40 Å and none at 7.23 Å", "energy_meV_per_magnetic_atom": -0.4}, {"order": "parallel spins", "energy_meV_per_magnetic_atom": 0}]}, "ground_state": {"method": "r²SCAN+U", "program": "dft", "energy_above_hull_meV_per_atom": 32}, "notes_on_the_results": {"notes": ["By their coarse meshes of k-points, the list's energies can be several meV off.", "The lowest orders that were compared lie within 1 meV per magnetic atom of each other, so in this method the crystal would order only below about 10 K, if at all, unless other pairs of spins couple more strongly.", "Spins are opposed in all of the U–U pairs at 5.40 Å and in none at 7.23 Å. The spins form alternating (001) layers, 5.0 Å apart. The pairs that Cl bridges at over 140° are U–Cl–U at 5.40 Å (157°), all opposed.", "This is the lowest state found from eight collinear starts. The list's distances and energies, per U, are from rougher runs with fewer k-points, on the structure relaxed from parallel spins. With the full k-points, and relaxed only where that promised a gain, this state lies 0.7 meV per U below parallel spins. Relaxing this order promised next to no gain, so its structure is the one to which the parallel start relaxed. The list leaves out further states, from 0.0 up.", "The electrons with a U may settle in several states, and this is the lowest that a search found in this cell."]}}